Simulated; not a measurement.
{"formula": "ZrSeS2", "space_group": "P2_1/m", "property": "infrared spectrum", "method": {"name": "r²SCAN+rVV10, from the harmonic vibrations at Γ and the Born charges, with the response to a field in r²SCAN", "program": "dft", "known_error": "In our tests of r²SCAN on 200 measured infrared and Raman lines of 41 crystals, half of the frequencies were within 1.6% and nine in ten within 7%, soft ones worst, but no intensity was compared with a measurement."}, "notes": ["By symmetry, the optical modes are 8Ag + 4Bg, seen in Raman spectra alone; and 3Au + 6Bu, seen in infrared spectra alone.", "Only a few kinds of bond are examined in naming a mode's motion, so it may also stretch others.", "The lines are at their harmonic, transverse frequencies. Stability away from Γ wasn't calculated. Intensities are areas, averaged over directions and for a mole of the formula as it's written. A relative one has the largest as 100, and is null where symmetry forbids the line. Brackets give the direction of the field that is absorbed. Only the main shares of the kinetic energy are given."], "caution": "The crystal's structure or ground state is in some doubt; see the notes after the results.", "structure": {"cell": {"a": 5.345, "b": 3.687, "c": 9.122, "beta": 97.41}, "sites": [["Zr", "2e", 0.2139, 0.25, 0.3357], ["Se", "2e", 0.7367, 0.25, 0.4409], ["S", "2e", 0.0201, 0.25, 0.8316], ["S", "2e", 0.6325, 0.25, 0.8355]], "relaxed_in": "r²SCAN+rVV10", "starting_structure": "a calculated one from the Open Quantum Materials Database"}, "values": {"infrared_active_lines": 9, "strongest_line_cm-1": 239, "its_intensity_km_per_mol": 533, "total_intensity_km_per_mol": 836, "highest_polar_longitudinal_frequency_cm-1": 530, "lines": [{"frequency_cm-1": 81, "symmetry": "Ag", "relative_intensity": null, "raman_active": true, "kinetic_energy": "S 62%, Zr 32%", "motion": "shifts S₂ groups"}, {"frequency_cm-1": 90, "symmetry": "Bg", "relative_intensity": null, "raman_active": true, "kinetic_energy": "Zr 48%, S 37%"}, {"frequency_cm-1": 100, "symmetry": "Bu (⊥ b)", "relative_intensity": 0, "raman_active": false, "kinetic_energy": "S 85%"}, {"frequency_cm-1": 123, "symmetry": "Ag", "relative_intensity": null, "raman_active": true, "kinetic_energy": "S 59%, Zr 36%"}, {"frequency_cm-1": 134, "symmetry": "Bg", "relative_intensity": null, "raman_active": true, "kinetic_energy": "Se 85%", "motion": "stretches Zr–Se"}, {"frequency_cm-1": 138, "symmetry": "Ag", "relative_intensity": null, "raman_active": true, "kinetic_energy": "Zr 42%, S 38%, Se 20%"}, {"frequency_cm-1": 145, "symmetry": "Au (∥ b)", "relative_intensity": 13, "raman_active": false, "kinetic_energy": "Se 66%, S 19%, Zr 15%", "motion": "stretches Zr–Se"}, {"frequency_cm-1": 154, "symmetry": "Au (∥ b)", "relative_intensity": 0, "raman_active": false, "kinetic_energy": "S 100%", "motion": "turns S₂ groups"}, {"frequency_cm-1": 161, "symmetry": "Bg", "relative_intensity": null, "raman_active": true, "kinetic_energy": "S 100%", "motion": "turns S₂ groups"}, {"frequency_cm-1": 183, "symmetry": "Bu (⊥ b)", "relative_intensity": 10, "raman_active": false, "kinetic_energy": "Se 52%, S 30%, Zr 18%", "motion": "stretches Zr–Se"}, {"frequency_cm-1": 200, "symmetry": "Ag", "relative_intensity": null, "raman_active": true, "kinetic_energy": "Se 76%, S 18%", "motion": "stretches Zr–Se"}, {"frequency_cm-1": 207, "symmetry": "Ag", "relative_intensity": null, "raman_active": true, "kinetic_energy": "Se 87%", "motion": "stretches Zr–Se"}, {"frequency_cm-1": 224, "symmetry": "Bu (⊥ b)", "relative_intensity": 0, "raman_active": false, "kinetic_energy": "Se 58%, S 38%", "motion": "stretches Zr–Se"}, {"frequency_cm-1": 239, "symmetry": "Au (∥ b)", "relative_intensity": 100, "raman_active": false, "kinetic_energy": "S 54%, Zr 46%", "motion": "stretches Zr–S"}, {"frequency_cm-1": 241, "symmetry": "Bg", "relative_intensity": null, "raman_active": true, "kinetic_energy": "S 58%, Zr 42%", "motion": "shifts S₂ groups"}, {"frequency_cm-1": 278, "symmetry": "Ag", "relative_intensity": null, "raman_active": true, "kinetic_energy": "S 62%, Zr 34%", "motion": "stretches Zr–S and Zr–Se"}, {"frequency_cm-1": 281, "symmetry": "Bu (⊥ b)", "relative_intensity": 17, "raman_active": false, "kinetic_energy": "S 56%, Zr 40%", "motion": "stretches Zr–S and Zr–Se"}, {"frequency_cm-1": 288, "symmetry": "Ag", "relative_intensity": null, "raman_active": true, "kinetic_energy": "S 51%, Zr 47%", "motion": "stretches Zr–S"}, {"frequency_cm-1": 290, "symmetry": "Bu (⊥ b)", "relative_intensity": 10, "raman_active": false, "kinetic_energy": "Zr 56%, S 36%", "motion": "stretches Zr–Se and Zr–S"}, {"frequency_cm-1": 527, "symmetry": "Bu (⊥ b)", "relative_intensity": 7, "raman_active": false, "kinetic_energy": "S 99%", "motion": "stretches S–S"}, {"frequency_cm-1": 531, "symmetry": "Ag", "relative_intensity": null, "raman_active": true, "kinetic_energy": "S 99%", "motion": "stretches S–S"}]}, "ground_state": {"method": "r²SCAN+rVV10", "program": "dft", "energy_above_hull_meV_per_atom": 54, "magnetic_order": "none"}, "notes_on_the_results": {"notes": ["The Born charges, as means over directions and each element's atoms, are 3.47 for Zr, −1.77 for Se and −0.85 for S. A line's dipole needn't follow from the mean Born charges, since their principal values run from 1.86 to 5.77 for Zr, from −2.33 to −0.89 for Se and from −1.73 to 0.07 for S.", "The remaining notes are on the crystal's structure and ground state.", "The crystal lies 54 meV per atom above another structure of this formula, one from our own calculations in space group P2_1/m too but with its atoms arranged differently.", "At its size, the gap in r²SCAN+rVV10 is typically 20 to 40% too narrow, by our tests, and can be under half the real one."]}, "run_times": {"this_property": ["r²SCAN+rVV10 finite-difference Γ-point phonons with their ground state (8 atoms, 140 k-points): 63 s on 16 vCPUs (AMD EPYC).", "r²SCAN DFPT permittivity and Born charges with their ground state (8 atoms, 140 k-points, 480-point k-mesh for the density and further k-points of its own for the field's response): 6.5 min on 4 vCPUs (Intel Xeon Platinum 8488C).", "Together these used 43 vCPU-minutes."]}}